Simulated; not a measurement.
{"formula": "Fr3RbS2", "space_group": "P-4m2", "property": "electric field gradients and quadrupole couplings", "method": {"name": "r²SCAN+rVV10", "program": "dft", "known_error": "In our tests on 74 crystals, 83 quadrupole couplings of various elements lay typically 10% from the measured ones, and within 25% four times in five, though small ones can be far off."}, "notes": ["The gradients are for atoms at rest. Vzz is the tensor's principal value of largest size. A coupling is the size of eQVzz/h, for the isotope's tabulated quadrupole moment Q (Stone, IAEA, INDC(NDS)-0833, 2021). A site's number counts its element's sites in the structure's order.", "We haven't compared a gradient at Fr1, Fr2 and Fr3 with measurement, so the known error doesn't cover it.", "The values leave out spin–orbit coupling.", "The remaining notes are on the crystal's structure and ground state.", "Nearly all the compounds of Fr from which the hull is built are copies of like elements' compounds, so a missing competing phase is likelier than usual.", "The gap in r²SCAN+rVV10 is typically 20 to 30% too narrow, by our tests."], "caution": "Some of these results are doubtful; see the notes after them.", "values": {"sites": {"Fr1": {"Vzz_1e21_V_per_m2": -2.57, "asymmetry": 0.0}, "Fr2": {"Vzz_1e21_V_per_m2": -2.9, "asymmetry": 0.0}, "Fr3": {"Vzz_1e21_V_per_m2": 3.18, "asymmetry": 0.0}, "Rb": {"Vzz_1e21_V_per_m2": 0.62, "asymmetry": 0.0, "Vzz_axis": "along c", "isotope": "87Rb", "quadrupole_coupling_size_MHz": 2.0, "highest_NQR_line_MHz": 1.0}, "S": {"Vzz_1e21_V_per_m2": 1.01, "asymmetry": 0.98, "isotope": "33S", "quadrupole_coupling_size_MHz": 1.7, "highest_NQR_line_MHz": 0.977}}}, "structure": {"cell": {"a": 5.744, "c": 8.119}, "sites": [["Fr", "1a", 0, 0, 0], ["Fr", "1b", 0.5, 0.5, 0], ["Fr", "1c", 0.5, 0.5, 0.5], ["Rb", "1d", 0, 0, 0.5], ["S", "2g", 0, 0.5, 0.2582]], "relaxed_in": "r²SCAN+rVV10", "starting_structure": "a guess, made by putting other elements into another crystal's structure, with its cell estimated from like compounds, by learned potentials and a fit to DFT's volumes"}, "ground_state": {"method": "r²SCAN+rVV10", "program": "dft", "energy_above_hull_meV_per_atom": 28, "magnetic_order": "none"}, "notes_on_the_results": {"notes": ["Where the asymmetry is near 1, Vzz's sign and axis say little."]}, "run_times": {"this_property": ["r²SCAN+rVV10 single point with electric field gradients (6 atoms, 150 k-points): 36 s on 4 vCPUs (Intel Xeon)."]}}